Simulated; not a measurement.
{"material": "amorphous HfSiO₄", "defect": "Ni in place of Hf", "method": "These results are calculated by density functional theory, in the hybrid HSE06 unless a key names another functional. The film is modelled by 6 periodic cells, with no surface, which were chosen from 8 for a low energy, a wide gap and few dangling bonds. First the learned potential PET-MAD-S 1.6 quenched them from the melt at about 70 K/ps, with springs to keep hot anions from pairing. r²SCAN then aged each by keeping whichever of over 100 local disturbances lowered it, and r²SCAN+rVV10 relaxed it to zero stress. Plain r²SCAN then relaxed its atoms once more. Each site is a random Hf atom of a cell. The film only relaxes about the defect, and isn't melted or annealed with it, so an impurity that was there during growth may be bonded otherwise. Our plane-wave PAW DFT code relaxed each charge at fixed volume and spin, first in r²SCAN (500 eV) from distorted starts and from the neighbouring charges' structures, and then in HSE06 (450 eV) from the best of those, at Γ. Spin–orbit coupling and zero-point motion are left out. Charged cells have Kumagai and Oba's correction, and vertical levels that of Gake et al., both in our own code, with the film's dielectric constants from perturbation theory in r²SCAN, at Γ in one to three of its cells.", "known_error": "In our tests, mostly on vacancies, H and main-group guests in oxides and nitrides, a site's thermodynamic level in HSE06 moved by 0.05 eV in VASP at the same structures (root mean square), by 0.2 in a cell four times as large, and by 0.2 with 60% more starts, which moved a mean of six sites by 0.1. Most hardly moved, and a few by 1 eV or more. Those starts moved HSE06's vertical levels by 0.4 eV, and formation energies in both HSE06 and r²SCAN by 0.2, apart from two sites in Si₃N₄. Where we compared them, HSE06's gaps of such cells lay from about 1.5 eV under measured ones (SiO₂ and AlN) to about 1 over (Nb₂O₅), so whether a level near an edge is in a real film's gap isn't settled.", "check_against_measurements": "In HSE06, eleven vertical levels in amorphous oxides were 0.9 eV from measured absorption, photoemission and detrapping energies (root mean square), which misses our bar of 0.6, though an absorption also has the attraction that these leave out. The error in a change was 1.2 eV, against 2.1 for predicting none. HSE06's thermodynamic levels in two silicate glasses failed against redox potentials in melts: under 80% of pairs were in order, and changes were worse than predicting none. A melt compensates each charge and these cells don't, and the errors follow the defect's charge, by about 1 eV for each unit.", "definitions": "A level is the Fermi level at which two relaxed charges are equal in energy, whatever barrier lies between them. A vertical level keeps the atoms of its first charge, and has no attraction between electron and hole. Each method's edges are its own highest filled and lowest empty levels of the same cell with nothing added. They can be tail states, and they and the film's own traps can lie on the miscoordinated atoms that a fast quench leaves. U is the level at which a charge gains an electron less that at which it loses one. It is given only at sites where every carrier is on or beside the defect, and the spin on the Ni changes in both steps with no bond between anions made or broken, so its mean needn't be the difference of the mean levels. A carrier counts as spread if under about half of it lies in a sphere of 15 atoms' volume. So small a cell can't hold a shallow, hydrogen-like state. A state with no unpaired electron is spin-restricted. Each method has its own state of each charge, which is the lowest that it found, except that one with a spread carrier has to be 0.7 eV lower to count, and one with a carrier trapped elsewhere 0.5 eV. Charges that weren't tried can be lower, as the film itself can trap further carriers. A bond is any contact within 0.45 Å of the covalent radii's sum that no third atom bridges at over 80°. Formation energies have the Fermi level at the method's own valence edge, and exchange atoms with fcc Ni and hcp Hf. They leave out what the glass itself gained, where undoing the defect shows a gain. If the Ni held all the change, its formal valence would be the charge plus 4. An atom's spin or share is that in its Voronoi cell.", "charges_tried": ["+1", "0", "−1", "−2", "−3"], "site": "3 of 6", "place_angstrom": [7.88, 3.55, 4.8], "bonds_of_the_Hf_that_was_there_in_r2scan": "O at 1.98, O at 2.06, O at 2.13, O at 2.15, O at 2.16, O at 2.23, O at 2.27 Å", "the_host_cells_atoms_by_number_of_bonds_in_r2scan": {"Hf": {"5": 3, "6": 9, "7": 6}, "O": {"2": 35, "3": 35, "4": 2}, "Si": {"4": 18}}, "structure_before_relaxing_made_from_the_r2scan_host": {"lattice_angstrom": [[11.518, -0.113, 0.34], [-0.113, 11.461, 0.199], [0.34, 0.199, 11.289]], "positions_angstrom": {"Hf1": [7.66, 9.2, 2.18], "Hf2": [6.88, 6.23, 3.73], "Hf3": [9.66, 10.24, 7.6], "Hf4": [10.28, 5.76, 9.98], "Hf5": [1.87, 8.16, 2.47], "Hf6": [10.61, 1.58, 5.61], "Hf7": [9.3, 8.92, 10.45], "Hf8": [7.27, 6.75, 11.38], "Hf9": [7.3, 0.22, 5.04], "Hf10": [2.53, 3.62, 5.85], "Hf11": [1.2, 1.51, 1.29], "Hf12": [2.42, 6.29, 8.42], "Hf13": [11.29, 7.45, 7.28], "Hf14": [5.84, 5.38, 6.86], "Hf15": [1.48, 0.86, 7.5], "Hf16": [9.59, 0.59, 2.69], "Hf17": [4.98, 1.98, 6.75], "O18": [6.54, 9.59, 6.0], "O19": [5.34, 0.03, 6.17], "O20": [5.98, 5.49, 8.83], "O21": [7.21, 1.67, 10.68], "O22": [5.86, 9.75, 2.57], "O23": [10.62, 7.07, 11.47], "O24": [10.53, 7.1, 2.91], "O25": [0.44, 6.56, 8.76], "O26": [6.72, 6.99, 5.91], "O27": [11.37, 9.42, 6.47], "O28": [9.76, 3.47, 5.84], "O29": [6.53, 2.09, 5.36], "O30": [7.47, 4.14, 2.76], "O31": [2.27, 10.68, 8.38], "O32": [4.5, 3.94, 6.6], "O33": [4.78, 9.69, 8.24], "O34": [9.92, 5.5, 7.9], "O35": [4.1, 11.14, 3.84], "O36": [10.92, 6.75, 5.5], "O37": [9.6, 9.0, 1.24], "O38": [0.94, 3.48, 1.36], "O39": [8.79, 10.44, 9.35], "O40": [4.07, 6.64, 6.83], "O41": [8.59, 7.06, 9.86], "O42": [3.47, 5.2, 9.66], "O43": [3.64, 10.18, 10.57], "O44": [4.86, 0.98, 9.79], "O45": [3.94, 9.11, 5.83], "O46": [4.98, 6.28, 3.23], "O47": [0.95, 9.36, 3.75], "O48": [2.9, 8.11, 9.14], "O49": [2.88, 7.24, 4.4], "O50": [5.47, 6.03, 11.29], "O51": [6.28, 4.71, 4.91], "O52": [9.72, 2.86, 8.24], "O53": [4.51, 0.02, 1.01], "O54": [0.67, 8.42, 0.95], "O55": [7.76, 8.18, 4.07], "O56": [0.88, 2.35, 5.79], "O57": [3.36, 9.27, 2.07], "O58": [7.47, 6.99, 1.95], "O59": [11.11, 0.34, 1.5], "O60": [1.78, 7.71, 6.72], "O61": [3.01, 4.6, 4.2], "O62": [3.63, 1.87, 4.95], "O63": [3.06, 2.02, 7.4], "O64": [8.87, 5.54, 4.36], "O65": [5.37, 3.51, 10.48], "O66": [1.83, 4.95, 7.04], "O67": [8.08, 4.77, 0.2], "O68": [8.18, 10.69, 3.71], "O69": [2.5, 6.3, 2.16], "O70": [0.56, 1.94, 8.87], "O71": [9.82, 1.42, 10.4], "O72": [8.67, 0.18, 6.36], "O73": [10.49, 8.63, 8.75], "O74": [10.81, 3.91, 10.33], "O75": [2.63, 1.03, 11.13], "O76": [8.84, 8.62, 6.59], "O77": [10.95, 2.26, 3.45], "O78": [10.83, 11.32, 4.65], "O79": [7.52, 8.84, 11.43], "O80": [8.19, 11.25, 1.25], "O81": [11.07, 0.33, 7.19], "O82": [8.67, 1.66, 4.22], "O83": [1.79, 11.28, 5.4], "O84": [9.98, 4.26, 1.9], "O85": [8.54, 2.22, 1.32], "O86": [6.26, 2.34, 8.23], "O87": [11.47, 4.84, 3.86], "O88": [7.74, 4.32, 6.9], "O89": [2.12, 1.01, 2.9], "Si90": [3.19, 7.68, 5.93], "Si91": [7.57, 8.34, 5.68], "Si92": [10.4, 6.05, 4.17], "Si93": [11.27, 3.71, 2.73], "Si94": [9.3, 4.13, 7.3], "Si95": [10.69, 7.78, 1.45], "Si96": [8.47, 3.89, 1.51], "Si97": [5.95, 2.17, 9.79], "Si98": [3.33, 9.64, 9.08], "Si99": [4.42, 10.41, 2.42], "Si100": [5.05, 9.92, 6.68], "Si101": [5.02, 5.05, 10.07], "Si102": [3.41, 5.94, 3.43], "Si103": [0.46, 10.37, 4.87], "Si104": [4.0, 0.22, 10.91], "Si105": [8.57, 1.3, 11.39], "Si106": [2.99, 0.63, 4.18], "Si107": [10.66, 2.5, 9.55], "Ni108": [7.88, 3.55, 4.8]}}, "gap_in_hse06_ev": 6.04, "gap_in_r2scan_ev": 4.88, "levels": [{"charges": "+1/0", "above_valence_edge_in_hse06_ev": 0.81, "below_conduction_edge_in_hse06_ev": 5.22, "above_valence_edge_in_r2scan_ev": -0.32, "notes_on_hse06": ["Here a carrier lies mainly on the film's atoms beyond the defect's first neighbours at charge +1, in a trap that the film has anyway or that the defect made."]}, {"charges": "0/−1", "above_valence_edge_in_hse06_ev": 1.01, "below_conduction_edge_in_hse06_ev": 5.03, "above_valence_edge_in_r2scan_ev": 0.56}, {"charges": "−1/−2", "above_valence_edge_in_hse06_ev": 2.33, "below_conduction_edge_in_hse06_ev": 3.71, "above_valence_edge_in_r2scan_ev": 2.08}, {"charges": "−2/−3", "above_valence_edge_in_hse06_ev": 5.21, "below_conduction_edge_in_hse06_ev": 0.83, "above_valence_edge_in_r2scan_ev": 4.36}], "vertical_levels": [{"from_charge": "0", "to_charge": "−1", "above_valence_edge_in_hse06_ev": 2.3, "below_conduction_edge_in_hse06_ev": 3.74}, {"from_charge": "−1", "to_charge": "−2", "above_valence_edge_in_hse06_ev": 3.82, "below_conduction_edge_in_hse06_ev": 2.22}, {"from_charge": "−2", "to_charge": "−1", "above_valence_edge_in_hse06_ev": 0.9, "below_conduction_edge_in_hse06_ev": 5.13}, {"from_charge": "−2", "to_charge": "−3", "above_valence_edge_in_hse06_ev": 6.87, "below_conduction_edge_in_hse06_ev": -0.83, "notes_on_hse06": ["Here it lies within the conduction band."]}, {"from_charge": "−3", "to_charge": "−2", "above_valence_edge_in_hse06_ev": 3.44, "below_conduction_edge_in_hse06_ev": 2.6}], "u_by_charge_in_hse06_ev": {"−1": 1.32, "−2": 2.88}, "states_in_hse06": [{"charge": "+1", "unpaired_electrons": 3, "carriers": "some trapped elsewhere in the film", "lowest_of_the_charges_tried_at_fermi_levels": "below 0.81 eV", "formation_energy_in_r2scan_ev": 10.0, "correction_included_in_hse06_ev": -0.01, "bonds_of_the_added_Ni": "O at 1.77, O at 1.79, O at 1.80, O at 1.93, O at 2.14 Å", "atoms_with_most_spin": [{"atom": "Ni108", "spin": 1.02}, {"atom": "O66", "spin": 0.88, "from_the_added_atom_angstrom": 6.3, "bonds": "Hf at 2.08, Hf at 2.16 Å"}, {"atom": "O51", "spin": 0.72, "from_the_added_atom_angstrom": 1.8, "bonds": "Ni at 1.77, Hf at 2.16, Hf at 2.25 Å"}, {"atom": "O88", "spin": 0.12, "from_the_added_atom_angstrom": 3.3, "bonds": "Si at 1.59, Hf at 2.00 Å"}], "other_minima": [{"uncorrected_energy_over_this_in_hse06_ev": 0.04, "unpaired_electrons": 1}, {"uncorrected_energy_over_this_in_hse06_ev": 0.21, "unpaired_electrons": 5}, {"uncorrected_energy_over_this_in_hse06_ev": 0.29, "unpaired_electrons": 3}, {"uncorrected_energy_over_this_in_hse06_ev": 0.29, "unpaired_electrons": 1}, {"uncorrected_energy_over_this_in_hse06_ev": 0.47, "unpaired_electrons": 1}, {"uncorrected_energy_over_this_in_hse06_ev": 0.68, "unpaired_electrons": 5}, {"uncorrected_energy_over_this_in_hse06_ev": 0.75, "unpaired_electrons": 3}, {"uncorrected_energy_over_this_in_hse06_ev": 0.76, "unpaired_electrons": 1, "carriers": "on or beside the defect"}, {"uncorrected_energy_over_this_in_hse06_ev": 0.94, "unpaired_electrons": 5}], "unpaired_electrons_tried_in_either_method": [1, 3, 5], "starts": {"HSE06": 13, "r²SCAN": 28}, "largest_force_ev_per_angstrom": 0.026, "relaxed_positions_of_atoms_that_moved_over_0.15_angstrom": {"Hf2": [7.08, 6.12, 3.76], "Hf4": [10.2, 5.82, 9.75], "Hf6": [10.49, 1.67, 5.73], "Hf9": [7.24, 0.08, 4.93], "Hf10": [2.58, 3.45, 5.68], "Hf12": [2.44, 6.43, 8.55], "Hf14": [5.86, 5.3, 7.04], "O18": [6.56, 9.52, 6.15], "O20": [5.66, 5.56, 8.96], "O21": [7.16, 1.82, 10.73], "O22": [5.92, 9.89, 2.52], "O23": [10.69, 7.12, 11.26], "O24": [10.93, 7.06, 2.71], "O25": [0.45, 6.48, 8.6], "O26": [6.71, 6.86, 5.99], "O28": [9.23, 3.38, 5.6], "O29": [6.61, 1.96, 5.49], "O32": [4.55, 3.9, 6.41], "O34": [10.02, 5.48, 7.59], "O36": [11.26, 6.87, 5.29], "O38": [0.85, 3.36, 1.5], "O39": [8.74, 10.37, 9.22], "O40": [3.99, 6.57, 6.94], "O42": [3.25, 5.29, 9.92], "O46": [5.08, 5.94, 3.52], "O47": [0.97, 9.48, 3.66], "O48": [2.84, 8.19, 9.26], "O50": [5.4, 6.03, 11.44], "O51": [6.71, 4.49, 5.12], "O52": [9.91, 2.82, 7.82], "O54": [0.77, 8.51, 0.78], "O55": [7.52, 8.17, 4.09], "O61": [2.88, 4.56, 4.12], "O64": [9.03, 5.94, 4.26], "O65": [5.16, 3.53, 10.59], "O66": [2.06, 4.92, 7.06], "O68": [8.33, 10.54, 3.67], "O69": [2.67, 6.38, 2.16], "O71": [9.66, 1.46, 10.12], "O72": [8.74, 0.2, 6.14], "O74": [10.55, 3.94, 10.07], "O76": [8.88, 8.53, 6.47], "O77": [10.59, 2.28, 3.54], "O82": [8.04, 1.52, 3.7], "O85": [8.65, 2.3, 1.18], "O86": [6.12, 2.53, 8.31], "O88": [7.67, 4.51, 7.37], "Si92": [10.59, 6.14, 4.05], "Si93": [11.14, 3.65, 2.79], "Si94": [9.19, 4.15, 7.07], "Si95": [10.81, 7.8, 1.26], "Si101": [4.81, 5.09, 10.27], "Si107": [10.59, 2.51, 9.33], "Ni108": [7.49, 3.07, 4.39]}}, {"charge": "0", "unpaired_electrons": 2, "carriers": "on or beside the defect", "lowest_of_the_charges_tried_at_fermi_levels": "above 0.81 eV and below 1.01 eV", "formation_energy_in_r2scan_ev": 9.68, "bonds_of_the_added_Ni": "O at 1.77, O at 1.79, O at 1.79, O at 1.93, O at 2.15 Å", "atoms_with_most_spin": [{"atom": "Ni108", "spin": 1.01}, {"atom": "O51", "spin": 0.72, "from_the_added_atom_angstrom": 1.8, "bonds": "Ni at 1.77, Hf at 2.16, Hf at 2.26 Å"}, {"atom": "O88", "spin": 0.12, "from_the_added_atom_angstrom": 3.3, "bonds": "Si at 1.59, Hf at 2.02 Å"}], "other_minima": [{"uncorrected_energy_over_this_in_hse06_ev": -0.09, "unpaired_electrons": 2, "carriers": "some trapped elsewhere in the film"}, {"uncorrected_energy_over_this_in_hse06_ev": 0.21, "unpaired_electrons": 4}, {"uncorrected_energy_over_this_in_hse06_ev": 0.27, "unpaired_electrons": 4, "carriers": "some trapped elsewhere in the film"}], "unpaired_electrons_tried_in_either_method": [0, 2, 4], "starts": {"HSE06": 5, "r²SCAN": 18}, "largest_force_ev_per_angstrom": 0.042, "relaxed_positions_of_atoms_that_moved_over_0.15_angstrom": {"Hf2": [7.08, 6.11, 3.75], "Hf4": [10.24, 5.83, 9.74], "Hf6": [10.51, 1.67, 5.74], "Hf9": [7.25, 0.09, 4.94], "Hf14": [5.87, 5.34, 7.04], "O20": [5.72, 5.56, 8.97], "O22": [5.91, 9.91, 2.53], "O23": [10.67, 7.12, 11.28], "O24": [10.92, 7.06, 2.72], "O28": [9.25, 3.38, 5.61], "O29": [6.62, 1.97, 5.49], "O32": [4.57, 3.93, 6.46], "O34": [10.03, 5.48, 7.6], "O36": [11.25, 6.87, 5.3], "O38": [0.83, 3.36, 1.47], "O39": [8.75, 10.37, 9.23], "O42": [3.28, 5.24, 9.88], "O46": [5.08, 5.92, 3.51], "O50": [5.39, 6.01, 11.44], "O51": [6.72, 4.49, 5.13], "O52": [9.92, 2.82, 7.83], "O54": [0.77, 8.51, 0.8], "O55": [7.52, 8.18, 4.06], "O64": [9.02, 5.93, 4.24], "O65": [5.19, 3.5, 10.57], "O68": [8.33, 10.54, 3.67], "O69": [2.65, 6.35, 2.19], "O71": [9.66, 1.47, 10.13], "O72": [8.74, 0.19, 6.15], "O73": [10.42, 8.55, 8.64], "O74": [10.57, 3.95, 10.07], "O76": [8.88, 8.57, 6.44], "O77": [10.59, 2.28, 3.53], "O82": [8.05, 1.52, 3.7], "O85": [8.63, 2.29, 1.18], "O86": [6.13, 2.46, 8.3], "O88": [7.68, 4.52, 7.38], "Si92": [10.58, 6.13, 4.05], "Si93": [11.13, 3.64, 2.78], "Si94": [9.2, 4.15, 7.08], "Si95": [10.81, 7.8, 1.26], "Si101": [4.83, 5.06, 10.25], "Si107": [10.6, 2.52, 9.33], "Ni108": [7.5, 3.08, 4.4]}}, {"charge": "−1", "unpaired_electrons": 1, "carriers": "on or beside the defect", "lowest_of_the_charges_tried_at_fermi_levels": "above 1.01 eV and below 2.33 eV", "formation_energy_in_r2scan_ev": 10.24, "correction_included_in_hse06_ev": 0.35, "bonds_of_the_added_Ni": "O at 1.72, O at 1.78, O at 1.80, O at 1.90 Å", "atoms_with_most_spin": [{"atom": "Ni108", "spin": 0.82}, {"atom": "O51", "spin": 0.16, "from_the_added_atom_angstrom": 1.7, "bonds": "Ni at 1.72, Hf at 2.06, Hf at 2.21 Å"}], "other_minima": [{"uncorrected_energy_over_this_in_hse06_ev": 0.07, "unpaired_electrons": 1}, {"uncorrected_energy_over_this_in_hse06_ev": 0.37, "unpaired_electrons": 3}], "unpaired_electrons_tried_in_either_method": [1, 3], "starts": {"HSE06": 5, "r²SCAN": 25}, "largest_force_ev_per_angstrom": 0.017, "relaxed_positions_of_atoms_that_moved_over_0.15_angstrom": {"Hf2": [7.04, 6.06, 3.73], "Hf6": [10.54, 1.76, 5.8], "Hf9": [7.2, 0.11, 4.91], "Hf14": [6.0, 5.22, 6.92], "O20": [5.74, 5.54, 8.85], "O22": [5.93, 9.94, 2.58], "O24": [10.98, 7.13, 2.79], "O26": [6.79, 6.83, 5.92], "O28": [9.65, 3.58, 5.72], "O30": [7.39, 4.16, 2.6], "O34": [10.06, 5.54, 7.76], "O36": [11.15, 6.82, 5.39], "O38": [0.76, 3.32, 1.48], "O39": [8.68, 10.37, 9.19], "O42": [3.33, 5.2, 9.84], "O46": [5.03, 6.1, 3.41], "O47": [0.96, 9.52, 3.66], "O51": [6.61, 4.45, 4.94], "O52": [9.95, 2.82, 7.96], "O54": [0.77, 8.57, 0.81], "O55": [7.54, 8.16, 4.04], "O64": [9.01, 5.92, 4.12], "O68": [8.35, 10.52, 3.7], "O71": [9.73, 1.41, 10.19], "O72": [8.71, 0.26, 6.1], "O74": [10.7, 3.91, 10.18], "O77": [10.51, 2.3, 3.57], "O78": [10.83, 11.47, 4.7], "O82": [7.84, 1.5, 3.53], "O85": [8.63, 2.32, 1.12], "O88": [7.77, 4.46, 7.42], "Si92": [10.57, 6.14, 4.07], "Si93": [11.08, 3.65, 2.8], "Si95": [10.82, 7.84, 1.31], "Ni108": [7.07, 3.03, 4.09]}}, {"charge": "−2", "unpaired_electrons": 2, "carriers": "on or beside the defect", "lowest_of_the_charges_tried_at_fermi_levels": "above 2.33 eV and below 5.21 eV", "formation_energy_in_r2scan_ev": 12.32, "correction_included_in_hse06_ev": 1.03, "bonds_of_the_added_Ni": "O at 1.89, O at 1.97, O at 1.99, O at 2.09, O at 2.14 Å", "atoms_with_most_spin": [{"atom": "Ni108", "spin": 1.76}], "other_minima": [{"uncorrected_energy_over_this_in_hse06_ev": 0.35, "unpaired_electrons": 2}, {"uncorrected_energy_over_this_in_hse06_ev": 0.44, "unpaired_electrons": 0}], "unpaired_electrons_tried_in_either_method": [0, 2], "starts": {"HSE06": 3, "r²SCAN": 28}, "largest_force_ev_per_angstrom": 0.034, "relaxed_positions_of_atoms_that_moved_over_0.15_angstrom": {"Hf2": [7.01, 6.01, 3.81], "Hf6": [10.46, 1.64, 5.67], "Hf14": [6.0, 5.31, 6.97], "Hf17": [5.03, 2.02, 6.55], "O20": [5.77, 5.68, 8.95], "O24": [10.96, 7.12, 2.82], "O26": [6.74, 6.98, 6.08], "O28": [9.47, 3.49, 5.81], "O29": [6.46, 1.92, 5.13], "O34": [10.1, 5.51, 7.79], "O36": [11.15, 6.8, 5.42], "O42": [3.36, 5.2, 9.86], "O46": [5.03, 6.11, 3.43], "O50": [5.46, 5.9, 11.46], "O51": [6.68, 4.63, 5.18], "O52": [9.9, 2.85, 8.1], "O54": [0.75, 8.56, 0.84], "O55": [7.58, 8.13, 4.08], "O64": [9.02, 5.85, 4.18], "O82": [8.72, 1.51, 4.22], "O88": [7.75, 4.49, 7.62], "Si92": [10.57, 6.12, 4.11], "Si95": [10.8, 7.84, 1.36], "Ni108": [7.81, 3.24, 4.56]}}, {"charge": "−3", "unpaired_electrons": 1, "carriers": "on or beside the defect", "lowest_of_the_charges_tried_at_fermi_levels": "above 5.21 eV", "formation_energy_in_r2scan_ev": 16.68, "correction_included_in_hse06_ev": 2.11, "bonds_of_the_added_Ni": "O at 1.88, O at 1.93, O at 2.03 Å", "atoms_with_most_spin": [{"atom": "Ni108", "spin": 0.94}], "other_minima": [{"uncorrected_energy_over_this_in_hse06_ev": 0.21, "unpaired_electrons": 1}, {"uncorrected_energy_over_this_in_hse06_ev": 0.74, "unpaired_electrons": 3, "carriers": "some trapped elsewhere in the film"}], "unpaired_electrons_tried_in_either_method": [1, 3], "starts": {"HSE06": 3, "r²SCAN": 17}, "largest_force_ev_per_angstrom": 0.027, "relaxed_positions_of_atoms_that_moved_over_0.15_angstrom": {"Hf1": [7.57, 9.07, 1.67], "Hf2": [6.89, 6.04, 3.49], "Hf3": [9.77, 10.23, 7.15], "Hf4": [10.38, 5.63, 9.97], "Hf5": [1.78, 8.25, 2.24], "Hf6": [10.58, 1.82, 5.71], "Hf7": [9.11, 8.9, 9.93], "Hf8": [7.18, 6.6, 11.07], "Hf9": [7.16, 0.26, 5.24], "Hf11": [1.05, 1.48, 1.39], "Hf13": [11.41, 7.23, 7.2], "Hf14": [6.18, 5.46, 7.06], "Hf16": [9.65, -0.23, 2.81], "O18": [6.44, 9.72, 6.22], "O19": [5.14, 0.1, 6.34], "O20": [6.07, 5.68, 9.21], "O21": [7.06, 1.24, 10.54], "O22": [5.96, 9.88, 2.42], "O23": [11.02, 6.46, 11.63], "O24": [11.03, 7.33, 2.72], "O26": [7.03, 7.27, 6.91], "O27": [11.56, 9.32, 6.36], "O28": [9.68, 3.61, 5.73], "O30": [7.14, 4.24, 2.39], "O32": [4.59, 4.08, 6.63], "O33": [4.73, 9.73, 8.42], "O34": [10.22, 5.43, 7.76], "O36": [10.98, 6.82, 5.34], "O37": [9.66, 8.62, 0.49], "O38": [0.69, 3.39, 1.45], "O39": [8.67, 10.4, 8.78], "O40": [4.18, 6.7, 7.02], "O41": [8.78, 6.91, 9.75], "O43": [3.48, 10.23, 10.68], "O44": [4.63, 1.03, 9.79], "O45": [3.9, 9.16, 6.0], "O46": [4.91, 5.92, 3.16], "O47": [1.09, 9.52, 3.59], "O49": [3.1, 7.24, 4.5], "O50": [5.42, 5.84, 11.57], "O51": [6.66, 5.06, 5.2], "O52": [9.97, 2.74, 7.96], "O54": [0.77, 8.51, 0.56], "O55": [6.85, 7.92, 4.33], "O58": [7.26, 7.06, 1.65], "O61": [2.79, 4.64, 4.23], "O64": [8.92, 6.12, 3.76], "O67": [8.11, 4.75, 0.01], "O68": [9.03, 9.4, 2.95], "O69": [2.41, 6.4, 2.26], "O70": [0.56, 1.75, 8.91], "O71": [9.66, 1.34, 10.21], "O72": [8.87, 0.5, 6.13], "O73": [10.33, 8.52, 8.33], "O74": [10.78, 3.73, 10.21], "O75": [2.5, 1.09, 11.21], "O76": [8.78, 9.07, 5.86], "O77": [10.77, 2.24, 3.67], "O79": [7.36, 8.73, 10.93], "O80": [8.22, 11.04, 1.02], "O81": [11.2, 0.29, 7.1], "O82": [7.94, 0.47, 3.51], "O84": [9.72, 3.97, 1.91], "O85": [8.13, 2.2, 1.03], "O87": [11.32, 4.91, 3.69], "O88": [7.84, 4.42, 7.57], "Si90": [3.31, 7.65, 6.03], "Si91": [7.35, 8.35, 5.78], "Si92": [10.47, 6.28, 3.91], "Si93": [11.0, 3.62, 2.8], "Si95": [10.87, 7.66, 1.08], "Si96": [8.25, 3.79, 1.32], "Si100": [4.95, 9.99, 6.87], "Si101": [5.02, 4.98, 10.26], "Si104": [3.85, 0.28, 10.97], "Si105": [8.47, 1.16, 11.28], "Si107": [10.65, 2.34, 9.42], "Ni108": [6.86, 3.37, 4.09]}}]}